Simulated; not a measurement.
{"formula": "C8H6CuN3", "space_group": "P2_1/c", "property": "one free layer's structure and bands, and the energy to peel it off the crystal", "method": {"name": "r²SCAN+rVV10, with HSE06 for the gap that is marked so", "program": "dft", "known_error": "In our tests its exfoliation energies lay within the wide scatter of measurements for three crystals and 35% under the one measurement for a fourth, the gaps of 11 monolayers were on average a fifth narrower than tunnelling spectra give on a substrate (which itself narrows them), and the ionisation energies of three dichalcogenides were within 0.15 eV of the usual values on a substrate, so that with the narrow gaps their affinities came out 0.4 to 0.6 eV too large, while wide-gap BN's ionisation energy was 1.5 eV too small. Those tests were all without HSE06."}, "notes": ["Here k is in the reciprocal vectors of the layer's cell.", "The layer's values leave out spin–orbit coupling.", "The shortest contact between the crystal's layers is H–H.", "The layer was relaxed with about 14 Å of vacuum between its images, keeping its symmetry, and wasn't tested for distortions or unstable vibrations. Its cell is converged to about 0.3% by its stress, with any steps made between relaxations in fixed cells.", "The space group and the ground state are the bulk crystal's, as are the sizes of the errors in the later notes, though their warnings about the method hold for the layer too.", "The remaining notes are on the crystal's structure and ground state.", "The gap in r²SCAN+rVV10 is typically 20 to 30% too narrow, by our tests."], "caution": "Some of these results are doubtful; see the notes after them.", "values": {"exfoliation_energy_meV_per_Å2": 21.2, "exfoliation_energy_meV_per_atom": 32, "layer_band_gap_eV": 1.53, "layer_gap_is_direct": null, "layer_least_direct_gap_eV": 1.54, "layer_least_direct_gap_at": "k = (0.5, −0.5)", "layer_band_gap_hse06_eV": 2.64, "layer_ionisation_energy_eV": 4.14, "layer_electron_affinity_eV": 2.61, "layer_magnetic_order": "none", "layer_thickness_between_outermost_nuclei_Å": 9.17, "layer_strain_when_freed_percent": {"least": -1.6, "greatest": 3.0}, "layer_spacing_in_the_crystal_Å": 6.29, "shortest_contact_between_layers_Å": 2.53}, "structure": {"free_layer": {"layer_group_in_its_standard_setting": "p11a", "cell": {"a": 5.877, "b": 9.333, "gamma": 95.12}, "columns": ["element", "x", "y", "height_Å"], "atoms": [["Cu", 0.1294, 0.2281, -2.396], ["Cu", 0.6294, 0.7281, 2.396], ["C", 0.7585, 0.3124, -3.939], ["C", 0.5255, 0.3187, -3.861], ["C", 0.6246, 0.1642, -2.412], ["C", 0.6168, 0.0555, -1.387], ["C", 0.8042, 0.9753, -1.16], ["C", 0.4264, 0.0239, -0.556], ["C", 0.9334, 0.4218, -0.437], ["C", 0.7962, 0.8751, -0.146], ["C", 0.2962, 0.3751, 0.146], ["C", 0.4334, 0.9217, 0.437], ["C", 0.9264, 0.5239, 0.556], ["C", 0.3042, 0.4753, 1.16], ["C", 0.1168, 0.5555, 1.387], ["C", 0.1246, 0.6642, 2.412], ["C", 0.0255, 0.8187, 3.861], ["C", 0.2585, 0.8124, 3.939], ["N", 0.8216, 0.2151, -3.029], ["N", 0.4405, 0.2256, -2.896], ["N", 0.1149, 0.3471, -0.663], ["N", 0.6149, 0.8471, 0.663], ["N", 0.9405, 0.7256, 2.896], ["N", 0.3216, 0.7151, 3.029], ["H", 0.8811, 0.3705, -4.586], ["H", 0.4163, 0.3818, -4.44], ["H", 0.9536, 0.9898, -1.799], ["H", 0.7895, 0.3988, -1.107], ["H", 0.2747, 0.0812, -0.665], ["H", 0.4404, 0.3128, -0.035], ["H", 0.9404, 0.8128, 0.035], ["H", 0.7747, 0.5812, 0.665], ["H", 0.2895, 0.8988, 1.107], ["H", 0.4536, 0.4898, 1.799], ["H", 0.9163, 0.8818, 4.44], ["H", 0.3811, 0.8706, 4.586]], "relaxed_in": "r²SCAN+rVV10"}, "bulk_crystal": {"cell": {"a": 5.902, "b": 12.58, "c": 10.625, "beta": 120.73}, "sites": [["Cu", "4e", 0.1005, 0.056, 0.2292], ["C", "4e", 0.0731, 0.2439, 0.8751], ["C", "4e", 0.1661, 0.1634, 0.9773], ["C", "4e", 0.1992, 0.0586, 0.6765], ["C", "4e", 0.4039, 0.7, 0.4797], ["C", "4e", 0.4365, 0.1397, 0.0558], ["C", "4e", 0.4401, 0.0645, 0.6852], ["C", "4e", 0.4604, 0.5574, 0.3345], ["C", "4e", 0.4855, 0.2212, 0.4155], ["N", "4e", 0.2112, 0.5181, 0.2702], ["N", "4e", 0.2277, 0.1974, 0.3432], ["N", "4e", 0.3946, 0.0086, 0.2154], ["H", "4e", 0.0283, 0.1161, 0.9924], ["H", "4e", 0.0233, 0.1049, 0.611], ["H", "4e", 0.1357, 0.7377, 0.1866], ["H", "4e", 0.1927, 0.6868, 0.4236], ["H", "4e", 0.393, 0.6727, 0.1114], ["H", "4e", 0.5028, 0.1159, 0.6275]], "relaxed_in": "r²SCAN+rVV10", "starting_structure": "a measured one from the Crystallography Open Database"}}, "ground_state": {"method": "r²SCAN+rVV10", "program": "dft", "energy_above_hull_meV_per_atom": 205, "magnetic_order": "none"}, "notes_on_the_results": {"notes": ["The layer's gap comes out indirect, with its valence top at k = (0.5, −0.5) and its conduction bottom at a point near k = (0.19, 0.02), but by under 0.1 eV, too little for the method to settle.", "In HSE06, by the DFT code, at the same positions and without spin–orbit coupling, the layer's gap is 2.64 eV, direct or nearly so. The crystal's gap in HSE06 is 2.55 eV."]}, "run_times": {"this_property": ["r²SCAN+rVV10 single point, 5 runs: from 14 s to 18 s (both of those: 72 atoms, 36 k-points) on 16 vCPUs (AMD EPYC), summing to 81 s.", "r²SCAN+rVV10 relaxation in a fixed cell, 6 runs (36 atoms, 12 k-points, cell with vacuum): from 28 s (7 steps) to 58 s (17 steps) on 16 vCPUs (AMD EPYC), summing to 3.7 min.", "r²SCAN+rVV10 single point with band energies, 3 runs (36 atoms, 12 k-points, cell with vacuum): from 25 s (bands at 11 k-points) to 64 s (bands at 53 k-points) on 16 vCPUs (AMD EPYC), summing to 2.3 min.", "HSE06 single point with band energies (36 atoms, 6 k-points, bands at 4 k-points, cell with vacuum): 29 s on 32 vCPUs (AMD EPYC).", "HSE06 single point (72 atoms, 16 k-points): 40 s on 32 vCPUs (AMD EPYC).", "Together these used 2.6 vCPU-hours."]}}